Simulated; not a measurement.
{"subject": "Segregation of Cl in place of Al to the (112)[1-10] symmetric tilt boundary of CuAl2 (θ phase)", "series": ["Guests in place of Al at the (112)[1-10] symmetric tilt boundary of CuAl2 (θ phase), in which the guest changes", "Cl in place of Al at the grain boundaries of CuAl2 (θ phase), in which the boundary changes"], "method": "Plane-wave PAW r²SCAN in our DFT code, at a cutoff of 450 eV, with no spin–orbit coupling, zero-point energy or entropy. The periodic cell has 138 sites and one guest for every 0.83 nm² of the boundary, 9.8 Å from its images. Its size is fixed, and its second boundary, whose atoms are held, is 12.1 Å away. The learned potential PET-MAD proposed forms at the boundary from 124 starts. r²SCAN relaxed 7 of those forms, mostly the likeliest to be lowest. The perfect crystal, in a cell of 96 sites, was searched likewise. Throughout, the perfect crystal included, the guest replaces one Al atom. It may prefer another sort of site, which isn't compared here. A guest beside a vacancy wasn't tried, and a large one may lie lower there. Relaxations ran to 0.015 eV/Å, looser than the program's default, on 6 k-points with a Gaussian smearing of 0.25 eV. Each energy is a single point on 31 k-points, at a smearing of 0.15 eV, with a search for lower electronic states, extrapolated to no smearing. In those the program solves a few k-points and interpolates to the rest, which isn't its default, and the search's trials take a coarser mesh. The other cells' meshes are about as dense. The other methods are such single points on r²SCAN's lowest structures, scaled to their own volume of CuAl2: PBEsol (390 eV, lengths × 1.0011) and RPBE (390 eV, lengths × 1.0199). Neighbours are an element's atoms up to 1.25 times as far as its nearest. A Bader charge is left out where the program warned that the basins are ill-defined. A segregation energy is a form's energy less that of the guest's lowest form in the perfect crystal, so a negative one means that the boundary binds it. Whether the guest would dissolve or precipitate isn't tested.", "known_errors": "In our tests on 6 cases in conducting compounds, twice the area moved the lowest segregation energy by 0.03 eV on average (3% of the mean size, and at most 0.05 eV), and the change in the work of separation by 0.02 eV on average (2% of the mean size, and at most 0.03 eV). Harder searches on other potentials found a form over 0.05 eV lower, in the bulk or at the boundary, in 1 of 20 random cases, and on the faces in 1 of 20. The wider cells were of NiAl, RuAl and TiN, the searches were in those, ZrN and TaN, and neither had a silicide or an antisite.", "lab_check": "Too few measurements could be compared to pass or fail our segregation energies in conducting compounds. Against the only one, a loosely measured free energy in NiAl, r²SCAN bound the guest too strongly, by 438% of the measured size.", "clean_boundary": {"method": "r²SCAN", "crystal": "θ phase", "disorientation_deg": 59.03, "energy_J_m2": 0.232, "excess_volume_A": 0.06, "work_of_separation_J_m2": 2.27, "roomiest_hole_radius_A": 2.33, "roomiest_hole_radius_in_the_bulk_A": 1.85, "repeat_in_coincidence_cells": 2, "found_by": "A search of 14,672 trials on interatomic potentials, ranked by the learned PET-MAD, varied the grains' slide, the boundary's number of atoms and its repeat, at the crystal's composition. r²SCAN relaxed the lowest candidates, and this is the lowest of those that ended soundly, or the simplest that ties with it."}, "in_the_perfect_crystal": [{"form": "in place of Al", "r²SCAN": {"site_without_the_guest": {"neighbours": "4 Cu at a mean 2.56 Å and 11 Al at a mean 3.04 Å", "Voronoi_volume_A3": 15.6}, "guest_off_that_site_A": 1.29, "guest_to_neighbours_A": {"Al": [2.39, 2.39, 2.43, 2.99], "Cu": [2.83, 2.83, 3.42, 3.42, 3.48, 3.49]}, "guest_Voronoi_volume_A3": 18.1, "largest_move_of_the_host_A": 0.47}}], "at_the_boundary": [{"form": "in place of Al, 1.2 Å from the plane (the roomiest site)", "such_places_per_nm2": 1.21, "r²SCAN": {"site_without_the_guest": {"neighbours": "3 Cu at a mean 2.65 Å and 9 Al at a mean 3.03 Å", "Voronoi_volume_A3": 17.6}, "guest_off_that_site_A": 1.01, "guest_to_neighbours_A": {"Al": [2.29, 2.37], "Cu": [3.03, 3.23, 3.57, 3.58, 3.64]}, "guest_Voronoi_volume_A3": 19.7, "largest_move_of_the_host_A": 0.45, "segregation_energy_eV": -0.86}}, {"form": "in place of Al, 0.9 Å from the plane", "such_places_per_nm2": 1.21, "r²SCAN": {"site_without_the_guest": {"neighbours": "5 Cu at a mean 2.78 Å and 11 Al at a mean 3.05 Å", "Voronoi_volume_A3": 16.0}, "guest_off_that_site_A": 1.04, "guest_to_neighbours_A": {"Al": [2.3, 2.34], "Cu": [2.85, 3.11, 3.33, 3.48]}, "guest_Voronoi_volume_A3": 18.7, "largest_move_of_the_host_A": 0.73, "guest_Bader_charge_e": -1.02, "segregation_energy_eV": -0.83}}, {"form": "in place of Al, 1.2 Å from the plane", "such_places_per_nm2": 1.21, "r²SCAN": {"site_without_the_guest": {"neighbours": "4 Cu at a mean 2.68 Å and 9 Al at a mean 2.99 Å", "Voronoi_volume_A3": 16.2}, "guest_off_that_site_A": 0.99, "guest_to_neighbours_A": {"Al": [2.34, 2.36], "Cu": [2.58, 3.13]}, "guest_Voronoi_volume_A3": 18.4, "largest_move_of_the_host_A": 0.55, "guest_Bader_charge_e": -1.0, "segregation_energy_eV": -0.81}}, {"form": "in place of Al, 0.8 Å from the plane", "such_places_per_nm2": 1.21, "r²SCAN": {"site_without_the_guest": {"neighbours": "3 Cu at a mean 2.46 Å and 9 Al at a mean 2.89 Å", "Voronoi_volume_A3": 14.9}, "guest_off_that_site_A": 1.08, "guest_to_neighbours_A": {"Al": [2.19, 2.37], "Cu": [2.98, 3.06, 3.21, 3.49, 3.51]}, "guest_Voronoi_volume_A3": 18.4, "largest_move_of_the_host_A": 0.53, "segregation_energy_eV": -0.8}}, {"form": "in place of Al, 0.4 Å from the plane", "such_places_per_nm2": 1.21, "r²SCAN": {"site_without_the_guest": {"neighbours": "5 Cu at a mean 2.62 Å and 6 Al at a mean 2.83 Å", "Voronoi_volume_A3": 15.3}, "guest_off_that_site_A": 1.18, "guest_to_neighbours_A": {"Al": [2.26, 2.26, 2.81]}, "guest_Voronoi_volume_A3": 19.4, "largest_move_of_the_host_A": 0.86, "guest_Bader_charge_e": -1.05, "segregation_energy_eV": -0.68}}, {"form": "in place of Al, 0.9 Å from the plane", "such_places_per_nm2": 1.21, "r²SCAN": {"site_without_the_guest": {"neighbours": "3 Cu at a mean 2.55 Å and 10 Al at a mean 2.98 Å", "Voronoi_volume_A3": 15.9}, "guest_off_that_site_A": 1.04, "guest_to_neighbours_A": {"Al": [2.33, 2.33], "Cu": [2.71, 3.21, 3.29]}, "guest_Voronoi_volume_A3": 18.2, "largest_move_of_the_host_A": 1.01, "segregation_energy_eV": -0.61}}, {"form": "in place of Al, 0.5 Å from the plane (the tightest site)", "such_places_per_nm2": 1.21, "r²SCAN": {"site_without_the_guest": {"neighbours": "6 Cu at a mean 2.57 Å and 6 Al at a mean 2.82 Å", "Voronoi_volume_A3": 13.7}, "guest_off_that_site_A": 0.82, "guest_to_neighbours_A": {"Cu": [2.3, 2.45, 2.5], "Al": [2.41, 2.81]}, "guest_Voronoi_volume_A3": 15.9, "largest_move_of_the_host_A": 0.38, "guest_Bader_charge_e": -0.83, "segregation_energy_eV": 0.62}}], "lowest_form": {"segregation_energy_eV": {"r²SCAN": -0.86, "PBEsol": -0.9, "RPBE": -0.83}, "agreement": "The methods agree on the sign. In r²SCAN, PBEsol and RPBE the boundary binds the guest. They span 0.07 eV, or 8% of the largest.", "second_code": "On the same structures and the relaxations' k-points, VASP's r²SCAN differs from our DFT code's by +0.012 eV, or 1.4% of the value."}, "cohesion": {"method": "The cell is parted at the weakest cut that was found for the clean boundary (others may be as weak) by 13 Å of vacuum, with a dipole correction, and relaxed. The change in the work of separation is the guest's energy on the faces less that in its lowest form at the boundary (Rice and Wang's measure), so a positive one strengthens it and a negative one embrittles it. This is ideal brittle parting, with no plasticity, and it matters only as far as the guest gathers there. r²SCAN relaxed 5 of the potential's forms on the faces.", "lab_check": "Too few measurements could be compared to pass or fail our changes to cohesion in conducting compounds. r²SCAN had the right sign for 0 of 2 guests that mechanical tests find to strengthen NiAl's boundaries, or for 2 of 2 with the guest left where the cut finds it. No other compound was checked.", "doubts": ["Some of these results are doubtful; see the notes after them."], "with_the_guest_in_its_lowest_form_on_or_just_under_either_face": {"form": "1.8 Å beyond the outermost plane of a face, with one Al site left empty 3.2 Å away", "r²SCAN": {"site_without_the_guest": {"neighbours": "2 Cu at a mean 2.59 Å and 4 Al at a mean 2.84 Å"}, "guest_off_that_site_A": 3.17, "guest_to_neighbours_A": {"Al": [2.14]}, "largest_move_of_the_host_A": 0.98, "guest_Bader_charge_e": -0.83, "change_in_work_function_eV": 0.68, "segregation_energy_eV": -3.73}, "change_in_work_of_separation_eV_per_guest": {"r²SCAN": -2.86, "PBEsol": -2.62, "RPBE": -2.86}, "at_this_coverage": {"r²SCAN": {"J_m2": -0.55, "percent_of_the_clean_work": -24.4}}, "agreement": "The methods agree on the sign. In r²SCAN, PBEsol and RPBE it lowers the work of separation of the boundary. They span 0.24 eV, or 8% of the largest."}, "with_the_guest_left_where_that_cut_finds_it": {"form": "2.1 Å beyond the outermost plane of a face that ends in Al, with one Al site left empty 4.6 Å away", "r²SCAN": {"site_without_the_guest": {"neighbours": "2 Cu at a mean 2.54 Å and 6 Al at a mean 2.81 Å"}, "guest_off_that_site_A": 4.57, "guest_to_neighbours_A": {"Al": [2.11]}, "largest_move_of_the_host_A": 2.46, "guest_Bader_charge_e": -0.85, "change_in_work_function_eV": 0.35, "segregation_energy_eV": -3.08}, "change_in_work_of_separation_eV_per_guest": {"r²SCAN": -2.22, "PBEsol": -1.95, "RPBE": -2.16}, "at_this_coverage": {"r²SCAN": {"J_m2": -0.43, "percent_of_the_clean_work": -18.9}}, "agreement": "The methods agree on the sign. In r²SCAN, PBEsol and RPBE it lowers the work of this parting, which isn't the easiest. They span 0.27 eV, or 12% of the largest."}, "notes_on_the_results": {"doubts": ["Relaxed again without the guest, the host of the lowest form on the faces ends in another form, 0.31 eV below the clean parted cell in r²SCAN. The guest's energies there count from that host. If it takes that form only once the guest has gone, they're too high by as much.", "So its faces are metastable, and the value of a guest that disturbs them is unsure by up to about 0.7 eV."]}}, "structure": {"about": "The lowest form at the boundary, relaxed in r²SCAN, in Å, from the guest outwards. The boundary is normal to z.", "cell": [[8.487, 4.875, 0.0], [0.0, 9.75, 0.0], [0.0, 0.0, 24.134]], "atoms": "Cl 0.00 0.00 0.00; Al -1.28 -1.50 1.17; Al -0.02 -1.77 -1.58; Cu 2.16 1.97 -0.77; Al 2.97 -0.48 -0.90; Al 2.16 -1.74 1.48; Al -2.99 -0.27 -1.12; Al 0.71 -0.22 3.12; Cu -2.26 2.16 -0.78; Al 1.37 0.81 -2.92; Al -1.32 0.89 -2.99; Al -2.22 0.89 2.44; Cu -0.09 2.11 2.88; Cu -2.22 -2.73 -0.70; Al -1.04 3.33 1.00; Al -0.03 3.31 -1.51; Cu 2.09 -2.89 -0.71; Al 1.99 2.85 1.53; Cu 0.01 -2.74 2.77; Cu 2.10 -1.66 -2.87; Cu -2.09 -1.60 -2.93; Cu -3.66 -1.00 1.10; Al -0.11 -3.97 0.12; Al 4.16 1.41 0.57; Al -4.22 1.45 0.52; Al -2.22 -1.55 3.73; Al 3.46 -0.16 3.09; Al 0.00 -1.67 -4.35; Cu 2.12 3.23 -2.85; Cu -2.12 3.27 -2.95; Al -2.18 -4.01 2.30; Al -1.32 -4.02 -2.96; Al 1.34 -4.10 -2.86; Al -0.87 0.89 5.05; Al 2.03 2.10 4.31; Al 2.74 4.40 -0.73; Cu -0.08 -1.59 5.03; Al -0.01 3.20 -4.32; Cu 2.13 -0.45 -4.97; Cu -2.12 -0.42 -5.04; Al -2.25 3.40 3.66; Al 0.49 4.57 3.02; Cu 4.16 2.20 2.89; Al 4.24 -0.37 -3.56; Al 2.04 -2.83 4.33; Al -4.24 -0.38 -3.61; Al -4.23 -2.89 -2.26; Al -0.01 0.85 -5.63; Al -2.76 -5.12 -0.98; Cu -0.10 3.31 5.05; Al 2.02 -0.26 5.70; Al 2.88 1.99 -4.96; Cu 2.03 5.57 1.46; Al -2.89 2.02 -5.01; Al -3.55 0.94 5.07; Al 2.88 -2.89 -4.96; Al -2.90 -2.84 -5.00; Al -0.85 -3.97 5.03; Al 3.43 4.59 3.16; Cu 4.14 -1.54 5.07; Al 0.01 -4.03 -5.64; Cu 2.12 4.42 -4.95; Cu -3.59 -5.92 1.17; Al -2.20 -1.63 6.50; Cu -0.09 -0.37 7.11; Al -3.53 -3.94 5.08; Al 1.34 -1.73 -7.03; Cu 4.15 3.31 5.10; Cu 2.11 0.76 -7.03; Al -1.33 -1.68 -7.09; Al 0.68 2.07 7.12; Cu -2.13 0.79 -7.12; Al -2.23 3.27 6.47; Cu -2.13 -5.29 -5.01; Al 2.02 4.61 5.72; Al 0.67 -2.81 7.12; Al 4.24 -0.52 -6.40; Al -4.24 -0.52 -6.41; Al 1.31 3.15 -7.03; Al -1.34 3.17 -7.07; Al -2.20 0.91 7.76; Al 3.37 2.10 7.15; Cu 4.14 -0.33 7.14; Al 4.21 6.84 -2.29; Al 3.37 -2.77 7.14; Cu -0.09 4.51 7.11; Cu -2.11 -4.07 -7.06; Al -0.02 0.72 -8.45; Cu 4.10 7.02 2.89; Al 2.03 -0.42 8.53; Al -2.21 -3.98 7.77; Al 4.24 2.00 -7.78; Cu -0.10 0.84 9.19; Cu 2.13 5.62 -7.04; Al -0.88 -1.65 9.18; Cu 4.15 4.54 7.15; Al 2.73 -0.52 -9.02; Al 0.03 -4.26 -8.46; Al -2.91 -0.59 -9.05; Cu 2.13 1.93 -9.20; Al -0.90 3.22 9.16; Cu -2.26 1.98 -9.30; Al 2.03 4.46 8.54; Cu 2.14 -2.95 -9.20; Al -0.06 -1.70 -9.79; Cu -2.15 -2.92 -9.29; Al -3.55 -1.59 9.22; Cu -0.10 -4.04 9.18; Cu 4.16 0.87 9.23; Al 2.02 2.11 9.85; Al 2.83 4.26 -9.00; Al 2.03 -2.76 9.85; Al -0.09 3.09 -9.98; Al -2.21 0.67 10.54; Al -2.77 -5.36 -9.00; Cu 1.10 0.36 -10.82; Al 0.66 -0.48 11.08; Al -1.33 0.59 -11.07; Al 4.22 6.91 -7.76; Al -2.20 -4.09 10.56; Cu -0.03 1.96 11.44; Cu 4.16 5.76 9.22; Cu -0.03 -2.88 11.39; Al -3.56 -6.45 9.22; Al 3.50 -0.29 11.32; Al -1.13 -4.28 -11.05; Al 2.04 -2.16 -11.52; Al 0.62 4.36 11.07; Al -4.22 -3.66 -10.55; Al 2.13 2.66 -11.53; Cu 1.38 5.14 -10.91; Al -2.24 -1.77 -11.89; Cu 4.17 2.13 11.34; Al -2.15 3.22 11.96; Al 3.44 4.54 11.24; Al 4.15 5.83 -10.61; Cu -4.19 -6.35 -10.64; Cu 4.17 6.97 11.34"}, "run_times": ["relaxations with the learned potential PET-MAD, which propose the guest's sites, 3 runs (96 to 138 atoms): 158 to 660 s each on 16 vCPUs (AMD EPYC).", "r²SCAN relaxation in our DFT code, 34 runs (96 to 138 atoms): 84 to 1,208 s each on 8 vCPUs (AMD EPYC, Intel Xeon).", "r²SCAN single point, with a search for lower electronic states, in our DFT code, 2 runs (96 atoms): 319 to 375 s each on 8 vCPUs (AMD EPYC).", "PBEsol stresses of the perfect crystal, for its lattice, in our DFT code (6 atoms): 51 s on 16 vCPUs (AMD EPYC).", "PBEsol single point, with a search for lower electronic states, in our DFT code, 2 runs (96 atoms): 161 to 176 s each on 8 vCPUs (AMD EPYC).", "RPBE stresses of the perfect crystal, for its lattice, in our DFT code (6 atoms): 49 s on 16 vCPUs (AMD EPYC).", "RPBE single point, with a search for lower electronic states, in our DFT code, 2 runs (96 atoms): 208 to 210 s each on 8 vCPUs (AMD EPYC).", "r²SCAN single point, with a search for lower electronic states, in our DFT code (138 atoms): 32 s on one H100.", "r²SCAN single point, with a search for lower electronic states, in our DFT code, 7 runs (138 atoms): 384 to 522 s each on 16 vCPUs (AMD EPYC).", "PBEsol single point, with a search for lower electronic states, in our DFT code, 3 runs (138 atoms): 206 to 315 s each on 16 vCPUs (AMD EPYC).", "RPBE single point, with a search for lower electronic states, in our DFT code, 2 runs (138 atoms): 253 to 498 s each on 16 vCPUs (AMD EPYC, Intel Xeon).", "r²SCAN single point, with a search for lower electronic states, in our DFT code, 6 runs (138 atoms): 44 to 58 s each on one H200.", "PBEsol single point, with a search for lower electronic states, in our DFT code, 3 runs (138 atoms): 19 to 34 s each on one H200.", "RPBE single point, with a search for lower electronic states, in our DFT code, 4 runs (138 atoms): 20 to 28 s each on one H200."]}